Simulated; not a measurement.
{"formula": "Ba3In(BO3)3", "space_group": "R-3", "property": "surface energy and band edges", "of": {"face": "(1 0 -1 1)", "termination": "half a plane of InO2, with 2 O at 0.49 Å beneath it as cut"}, "method": {"name": "r²SCAN on a slab, with HSE06 for the band edges that are marked so", "program": "dft", "known_error": "In our tests on ten faces, ionisation energies were on average 0.4 eV off in HSE06 and 0.8 in r²SCAN, and up to 1.1 and 1.7 too low (MgO), and seven faces' affinities 0.3 and 0.4 eV off on average, and up to 0.9 and 1.2; the surface energy is untested."}, "notes": ["The band edges are the crystal's own, and leave out the face's states in the gap.", "The cut leaves half of one plane on each side, and a face that ends in a whole plane can have very different values.", "The cut breaks 21.0 Ba–O (2.79 to 2.94 Å), 3.2 In–O (2.16 Å) and 1.6 B–O (1.39 Å) bonds per nm², for the two new faces together.", "The slab is bare and stoichiometric. A learned potential (PET-OMat) chose its cut and starting positions, from which r²SCAN relaxed it, with its middle held. A reconstruction may have been missed.", "The remaining notes are on the crystal's structure and ground state.", "The gap in r²SCAN is typically 20 to 30% too narrow, by our tests."], "caution": "Some of these results are doubtful; see the notes after them.", "structure": {"cell": {"a": 12.781, "c": 9.401}, "sites": [["Ba", "18f", 0.0388, 0.4701, 0.3055], ["In", "3a", 0, 0, 0], ["In", "3b", 0, 0, 0.5], ["B", "18f", 0.0553, 0.1864, 0.235], ["O", "18f", 0.0114, 0.2579, 0.1866], ["O", "18f", 0.032, 0.8834, 0.1451], ["O", "18f", 0.0496, 0.1621, 0.3799]], "relaxed_in": "r²SCAN", "starting_structure": "a calculated one from the Materials Project", "slab": {"atoms": 192, "thickness_A": 21.5, "surface_cell": {"a": 8.02, "b": 15.87, "gamma": 76.6}}}, "values": {"surface_energy_J_per_m2": 1.1, "ionisation_energy_eV": 6.23, "electron_affinity_eV": 1.87, "ionisation_energy_hse06_eV": 7.03, "electron_affinity_hse06_eV": 1.57, "gap_at_face_eV": 3.26, "filled_surface_states_above_valence_top_eV": 0.79, "empty_surface_states_below_conduction_bottom_eV": 0.32, "tensile_surface_stress_averaged_over_directions_N_per_m": 0.9, "outer_atoms_move_out_from_slab_middle_A": {"O": {"least": -0.08, "greatest": 0.05}, "In": -0.22}}, "ground_state": {"method": "r²SCAN", "program": "dft", "energy_above_hull_meV_per_atom": 0, "magnetic_order": "none"}, "notes_on_the_results": {"notes": ["Relaxing forms new B–O bonds of 1.49 Å in place of severed ones.", "It moves B atoms by up to 1.1 Å, so the values are of a face that has rearranged, and may no longer end as it was cut.", "Another cut of this face, which the learned potential puts about as low or lower, wasn't calculated to the end or failed a check."]}, "run_times": {"this_property": ["The learned potential PET-OMat, first guess at the structure, which DFT may not use (32 atoms): 16 s on 4 vCPUs (AMD EPYC).", "The learned potential PET-OMat, screening and relaxations of candidate slabs, 4 runs: from 4.6 min (at most 128 atoms, 1 face) to 14 min (at most 128 atoms, 13 faces) on 16 vCPUs, summing to 33 min.", "r²SCAN relaxation in a fixed cell, 6 runs (cell with vacuum): from 33 s (64 atoms, 4 k-points, 7 steps) to 3.6 min (192 atoms, 4 k-points, 7 steps) on 16 vCPUs (AMD EPYC), summing to 12 min.", "r²SCAN single point, 13 runs: from 21 s (64 atoms, 4 k-points, cell with vacuum) to 9.9 min (96 atoms, 49 k-points, cell with vacuum) on 16 vCPUs, summing to 22 min.", "r²SCAN single point, 3 runs (32 atoms): from 38 s to 69 s (both of those: 36 k-points) on 4 vCPUs (AMD EPYC), summing to 2.8 min.", "r²SCAN single point with band energies, 3 runs (cell with vacuum): from 85 s (96 atoms, 9 k-points, bands at 17 k-points) to 5.3 min (192 atoms, 6 k-points, bands at 17 k-points) on 16 vCPUs (AMD EPYC), summing to 10 min.", "r²SCAN single point with band energies (32 atoms, 3×3×3 k-mesh, bands at 1 k-point): 22 s on 4 vCPUs (AMD EPYC).", "HSE06 single point with band energies (32 atoms, 3×3×3 k-mesh, bands at 1 k-point): 42 s on 16 vCPUs (AMD EPYC).", "HSE06 single point (64 atoms, 4 k-points, cell with vacuum): 27 min on 16 vCPUs (AMD EPYC).", "HSE06 single point, 2 runs (128 atoms, 2 k-points, cell with vacuum): 31 min to 1.8 h each on 32 vCPUs.", "Together these used 103 vCPU-hours.", "These runs were for 4 cuts of its faces together."]}}